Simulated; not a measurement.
{"formula": "Cr3Ni6Rh2", "space_group": "P-1", "property": "orbital make-up of the electronic states", "method": {"name": "r²SCAN, with Löwdin's projections of the states", "program": "our DFT code", "known_error": "In our tests on 61 crystals, our DFT code and VASP agreed within 0.05 eV on a centre and 1 point on a share nine times in ten, but another choice of orbitals often changes a share by 10 to 60% of itself, and typically moves a centre by 0.1 eV, or by 0.3 for an early metal's d and 0.7 for a metal's p."}, "notes": ["Our DFT code projects the states on free atoms' orbitals, made orthogonal by Löwdin's method, and our own script averages over energy, so counts and shares are approximate.", "A shell's centre is the mean energy of the middle 80% of its filled states, over all its element's atoms, and its marks are the means around their 10% and 90% points. Its count includes its share of the bonds, so a formally empty shell has one too.", "Energies are from the Fermi level, and states are counted down to −12 eV, or −17 for Cr 3d. A shell may have gaps between its marks, so its centre is a mean and needn't be a level. Weight in a distant band can pull a mark far out, and the centre too.", "Densities of states are of both spins, and are converged to about 5%, except beside narrow peaks and in dips. Those at the Fermi level are averaged over about 0.1 eV, so beside a steep edge they take in its tail.", "The rest of the states lies in shells that aren't named, such as most elements' outer s, or in no orbital, as between the atoms. Most metals' empty p shells aren't projected on, so their neighbours' counts and shares take in part of that weight.", "The remaining notes are on the crystal's structure and ground state.", "r²SCAN puts the magnetic metals Cr, Fe and Co too low in energy beside many of their compounds, so one that has been made can seem unstable, most of all where that element is among its competing phases.", "r²SCAN can give a metal moments that are too large, or that the real one lacks, and can choose the wrong order."], "values": {"filled_shells": {"Cr 3d": {"electrons_per_atom": 5.0, "centre_eV": -2.26, "lower_mark_eV": -4.5, "upper_mark_eV": -0.5}, "Ni 3d": {"electrons_per_atom": 8.8, "centre_eV": -2.02, "lower_mark_eV": -3.9, "upper_mark_eV": -0.6}, "Rh 4d": {"electrons_per_atom": 8.3, "centre_eV": -3.3, "lower_mark_eV": -5.2, "upper_mark_eV": -0.8}}, "states_at_the_fermi_level_per_eV_per_atom": 1.04, "mean_states_per_eV_per_atom_in_ranges_from_the_fermi_level": {"−1.5 to 0 eV": 1.71, "−0.3 to 0 eV": 1.14, "0 to 0.3 eV": 1.1, "0 to 1.5 eV": 0.7}, "shares_at_the_fermi_level_percent": {"Ni 3d": 54, "Cr 3d": 24, "Rh 4d": 15, "the rest": 7}, "states_at_the_fermi_level_per_eV_per_atom_of_its_element": {"Cr 3d": 0.91, "Ni 3d": 1.02, "Rh 4d": 0.89}}, "structure": {"cell": {"a": 4.44, "b": 5.677, "c": 5.708, "alpha": 107.51, "beta": 97.26, "gamma": 104.91}, "sites": [["Cr", "1a", 0, 0, 0], ["Cr", "2i", 0.0977, 0.3732, 0.8168], ["Ni", "2i", 0.1826, 0.7239, 0.6368], ["Ni", "2i", 0.3586, 0.4506, 0.2704], ["Ni", "2i", 0.4562, 0.8156, 0.0834], ["Rh", "2i", 0.2757, 0.0916, 0.4507]], "relaxed_in": "r²SCAN", "starting_structure": "a calculated one from the Alexandria database"}, "ground_state": {"method": "r²SCAN", "program": "our DFT code", "energy_above_hull_meV_per_atom": 71, "magnetic_order": "antiferromagnetic"}, "notes_on_the_results": {"notes": ["Within 1.5 eV of the Fermi level the density of states, per eV and atom and averaged over about 0.1 eV, is highest (2.20) at the lower end of that range. Within 1.5 eV of the Fermi level it is lowest (0.40) at +1.00 eV."]}, "run_times": {"this_property": ["Our DFT code, r²SCAN single point with density of states (22 atoms, 210 k-points, 1,404-point k-mesh for the density of states, spin-polarised): 5.6 min on 16 vCPUs (AMD EPYC)."]}}